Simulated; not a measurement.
{"formula": "Sr2Pd2Cu", "space_group": "C2/c", "property": "plasma frequency and Fermi velocity", "method": {"name": "r²SCAN", "program": "The DFT code and BoltzTraP2 26.3.1", "known_error": "In our tests on 28 metals, its plasma frequencies missed the measured ones by 13% in the median and were mostly too high, most of all in the magnets Fe and FeSn, at 1.7 and 2.6 times the measured."}, "notes": ["BoltzTraP2 interpolated the bands from 690 irreducible k-points. The sums over the Fermi surface are at 300 K, without spin–orbit coupling. The plasma frequency is Drude's, unscreened. All electrons are taken to have one mean free path λ, which isn't calculated. Correlations that make electrons heavier are left out."], "values": {"plasma_frequency_eV": 3.44, "rms_fermi_velocity_1e5_m_per_s": 5.81, "resistivity_times_mean_free_path_1e-16_ohm_m2": 25.2, "lowest_plasma_frequency_eV": 3.14, "highest_plasma_frequency_eV": 3.89, "resistivity_times_mean_free_path_along_best_axis_1e-16_ohm_m2": 20.3, "resistivity_times_mean_free_path_along_worst_axis_1e-16_ohm_m2": 31.1}, "structure": {"cell": {"a": 9.946, "b": 5.816, "c": 8.215, "beta": 103.21}, "sites": [["Sr", "8f", 0.1514, 0.1334, 0.1526], ["Pd", "8f", 0.1251, 0.3721, 0.5036], ["Cu", "4e", 0, 0.6227, 0.25]], "relaxed_in": "r²SCAN", "starting_structure": "a calculated one from the Alexandria database"}, "ground_state": {"method": "r²SCAN", "program": "dft", "energy_above_hull_meV_per_atom": 9, "magnetic_order": "none"}, "notes_on_the_results": {"notes": ["The plasma frequency is 3.89 eV at 8° from [10−1], 3.25 along b and 3.14 at 19° from [101], with a root mean square of 3.44. On their own k-mesh, these sums have 0.31 states per eV and atom at the Fermi level.", "The resistivity times λ is 20.3 × 10⁻¹⁶ Ω m² along [10−1], 26.6 along b and 31.1 at 13° from [101], with a harmonic mean of 25.2.", "The remaining notes are on the crystal's structure and ground state.", "Another structure of this formula, one from Alexandria in space group Immm, lies 8 meV per atom below the crystal."]}, "run_times": {"this_property": ["r²SCAN single point with band energies, 5 runs (10 atoms, 196 k-points): from 13 s (bands at 270 k-points) to 30 s (bands at 320 k-points) on 16 vCPUs (AMD EPYC), summing to 1.9 min.", "BoltzTraP2, band interpolation and Boltzmann transport, 3 runs (10 atoms, 5 bands): from 4 s (93 irreducible k-points) to 6 s (690 irreducible k-points) on 4 vCPUs (AMD EPYC), summing to 14 s.", "Together these used 31 vCPU-minutes."]}}